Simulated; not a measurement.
{"formula": "Rb3MnH5", "space_group": "I4/mcm", "property": "band gap", "method": {"name": "HSE06, without phonons or spin–orbit coupling", "program": "dft", "known_error": "In our tests on 44 magnetic insulators of 3d metals, HSE06 missed the measured gap, mostly an edge of absorption, by 0.7 eV on average, and was usually too wide."}, "notes": ["Excitations within a partly filled d shell can absorb light far below this gap.", "The remaining notes are on the crystal's structure and ground state.", "r²SCAN can choose the wrong magnetic order, or give one to a crystal that really has none."], "values": {"band_gap_eV": 3.84, "gap_type": "direct", "valence_top_at": "Γ", "conduction_bottom_at": "Γ", "least_direct_gap_eV": 3.84}, "structure": {"cell": {"a": 7.91, "c": 12.045}, "sites": [["Rb", "4a", 0, 0, 0.25], ["Rb", "8h", 0.1814, 0.6814, 0], ["Mn", "4b", 0, 0.5, 0.25], ["H", "4c", 0, 0, 0], ["H", "16l", 0.125, 0.625, 0.3393]], "relaxed_in": "r²SCAN", "starting_structure": "a calculated one from the Materials Project"}, "ground_state": {"method": "r²SCAN", "program": "dft", "energy_above_hull_meV_per_atom": 0, "band_gap_eV": 2.82, "magnetic_order": "antiferromagnetic"}, "run_times": {"this_property": ["HSE06 single point with band energies (18 atoms, 3×3×3 k-mesh, bands at 4 k-points, spin-polarised): 54 s on 16 vCPUs (AMD EPYC)."]}}